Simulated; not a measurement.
{"formula": "CsTlHgBr6", "space_group": "P312", "property": "refractive index and optical absorption", "method": {"name": "r²SCAN+rVV10 by independent particles, moved to HSE06's gap, without excitons, local fields, phonons or spin–orbit coupling", "program": "dft", "known_error": "In our tests on 54 crystals with direct gaps over 1.2 eV, it missed the refractive index measured below the gap by 3% on average, while Abbe numbers were about a quarter too high, and absorption near the edge was often only half the measured."}, "notes": ["If p, d or f levels of Tl and Hg form a band edge, spin–orbit coupling mixes them, which can brighten a weak or forbidden transition, though not one that parity forbids, and can shrink the spread between polarisations.", "The onsets share the error of HSE06's gap. In our tests on 150 semiconductors to which it gave 1 to 4 eV, HSE06 missed the measured gap by 0.3 eV on average, and was up to about 1 eV too narrow in ionic ones.", "The remaining notes are on the crystal's structure and ground state.", "The gap of a halide in r²SCAN+rVV10 is typically 25 to 35% too narrow, by our tests."], "caution": "Some of these results are doubtful; see the notes after them.", "structure": {"cell": {"a": 7.123, "c": 8.095}, "sites": [["Cs", "1a", 0, 0, 0], ["Tl", "1d", "1/3", "2/3", 0.5], ["Hg", "1f", "2/3", "1/3", 0.5], ["Br", "6l", 0.005, 0.3677, 0.3003]], "relaxed_in": "r²SCAN+rVV10", "starting_structure": "a calculated one from the Alexandria database"}, "values": {"refractive_index_at_long_wavelengths": 1.92, "electronic_permittivity": 3.69, "refractive_index_at_589_nm": 2.02, "refractive_index_at_589_nm_by_polarisation": {"across c": 2.03, "along c": 1.99}, "birefringence_at_long_wavelengths": 0.022, "birefringence_at_589_nm": 0.039, "abbe_number": null, "onset_of_direct_absorption_at_1_per_μm_eV": 2.81, "onset_above_band_gap_eV": 0.28, "onset_of_direct_absorption_at_10_per_μm_eV": 3.23, "direct_absorption_at_589_nm_per_μm": 0, "efficiency_of_an_ideal_solar_cell_0.5_μm_thick_by_direct_absorption_percent": 6.5}, "ground_state": {"method": "r²SCAN+rVV10", "program": "dft", "energy_above_hull_meV_per_atom": 61, "magnetic_order": "none"}, "notes_on_the_results": {"notes": ["Every transition is moved up by 0.66 eV, which makes the least direct gap 2.56 eV, as in HSE06. The band gap in HSE06 is 2.54 eV, and without phonons nothing is absorbed between the two.", "The transition across r²SCAN+rVV10's least direct gap, at Γ, is weak: its Kane energy 2|p|²/m is 0.03 eV, as a mean over polarisations (0.05 across c and 0.00 along c). That is summed over the 2 transitions within about 0.03 eV of the lowest. The first transition at that point whose mean Kane energy is 1 eV or more lies 0.60 eV higher.", "Some polarisation reaches 1 per μm at 2.81 eV, and at 2.94 eV all of them do, a spread of 0.13 eV. By axis, it is first reached at 2.81 eV across c and 2.94 eV along c. In between, the strongest absorption falls back to 1.1 per μm, at 2.89 eV.", "Up to 10 eV, the mean ε₂, smoothed by 0.1 eV, has 5 peaks, of which the lowest in energy and the most prominent are 1.9 at 3.4 eV, 3.0 at 4.5 eV, 5.3 at 5.1 eV and 4.5 at 8.0 eV.", "The mean index rises by 0.1048 from 656 to 486 nm, for an Abbe number of 9.8, which doesn't count, since the crystal absorbs at or near those wavelengths.", "Sunlight (AM1.5G) offers 5.8 mA/cm² above the band gap of 2.54 eV, of which a film 500 nm thick on a mirror, with no reflection at its front, absorbs 3.2. With only the radiative loss of a perfect absorber with that gap, a film's efficiency would be 6.5%.", "Spin–orbit coupling, which is left out, narrows the least direct gap by 0.11 eV, and may move the onsets by as much."]}, "run_times": {"this_property": ["HSE06 single point with band energies (9 atoms, 48 k-points, bands at 5 k-points): 58 s on 16 vCPUs (Intel Xeon).", "r²SCAN+rVV10 single point with independent-particle optics (9 atoms, 4×4×4 k-mesh, 102 bands, k·p interpolation between the k-points): 37 s on 4 vCPUs (Intel Xeon).", "r²SCAN+rVV10 single point with independent-particle optics (9 atoms, 4×4×4 k-mesh, 1 k-point for the optics, 20 empty bands): 25 s on 4 vCPUs (Intel Xeon).", "Together these used 20 vCPU-minutes."]}}